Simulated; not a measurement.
{"formula": "Sc2Pt9Ag", "space_group": "P4/mmm", "property": "orbital make-up of the electronic states", "method": {"name": "r²SCAN, with Löwdin's projections of the states", "program": "our DFT code", "known_error": "In our tests on 61 crystals, our DFT code and VASP agreed within 0.05 eV on a centre and 1 point on a share nine times in ten, but another choice of orbitals often changes a share by 10 to 60% of itself, and typically moves a centre by 0.1 eV, or by 0.3 for an early metal's d and 0.7 for a metal's p."}, "notes": ["Our DFT code projects the states on free atoms' orbitals, made orthogonal by Löwdin's method, and our own script averages over energy, so counts and shares are approximate.", "A shell's centre is the mean energy of the middle 80% of its filled states, over all its element's atoms, and its marks are the means around their 10% and 90% points. Its count includes its share of the bonds, so a formally empty shell has one too.", "Energies are from the Fermi level, and states are counted down to −12 eV, or −17 for Sc 3d. A shell may have gaps between its marks, so its centre is a mean and needn't be a level. Weight in a distant band can pull a mark far out, and the centre too.", "Densities of states are of both spins, and are converged to about 5%, except beside narrow peaks and in dips. Those at the Fermi level are averaged over about 0.1 eV, so beside a steep edge they take in its tail.", "The rest of the states lies in shells that aren't named, such as most elements' outer s, or in no orbital, as between the atoms. Most metals' empty p shells aren't projected on, so their neighbours' counts and shares take in part of that weight.", "The d shell of Sc is wide enough to take in part of the neighbours' states, so its weight in the filled states and at the Fermi level can be too high.", "These states are calculated without spin–orbit coupling, which would split Pt 5d."], "values": {"filled_shells": {"Sc 3d": {"electrons_per_atom": 1.8, "centre_eV": -3.15, "lower_mark_eV": -5.9, "upper_mark_eV": -0.6}, "Pt 5d": {"electrons_per_atom": 9.0, "centre_eV": -3.27, "lower_mark_eV": -5.6, "upper_mark_eV": -1.0}, "Ag 4d": {"electrons_per_atom": 9.8, "centre_eV": -4.36, "lower_mark_eV": -6.0, "upper_mark_eV": -1.9}}, "states_at_the_fermi_level_per_eV_per_atom": 0.89, "mean_states_per_eV_per_atom_in_ranges_from_the_fermi_level": {"−1.5 to 0 eV": 0.93, "−0.3 to 0 eV": 0.92, "0 to 0.3 eV": 0.72, "0 to 1.5 eV": 0.28}, "shares_at_the_fermi_level_percent": {"Pt 5d": 80, "Sc 3d": 6, "Ag 4d": 2, "the rest": 13}, "states_at_the_fermi_level_per_eV_per_atom_of_its_element": {"Sc 3d": 0.29, "Pt 5d": 0.94, "Ag 4d": 0.18}}, "structure": {"cell": {"a": 3.97, "c": 11.97}, "sites": [["Sc", "2g", 0, 0, 0.3315], ["Pt", "1c", 0.5, 0.5, 0], ["Pt", "2e", 0, 0.5, 0.5], ["Pt", "2h", 0.5, 0.5, 0.335], ["Pt", "4i", 0, 0.5, 0.1692], ["Ag", "1a", 0, 0, 0]], "relaxed_in": "r²SCAN", "starting_structure": "a calculated one from the Alexandria database"}, "ground_state": {"method": "r²SCAN", "program": "our DFT code", "energy_above_hull_meV_per_atom": 22, "magnetic_order": "none"}, "notes_on_the_results": {"notes": ["Within 1.5 eV of the Fermi level the density of states, per eV and atom and averaged over about 0.1 eV, is highest (1.45) at the lower end of that range. Within 1.5 eV of the Fermi level it is lowest (0.060) at +1.05 eV."]}, "run_times": {"this_property": ["Our DFT code, r²SCAN single point with density of states (12 atoms, 243 k-points, 1,734-point k-mesh for the density of states): 22 s on 16 vCPUs (AMD EPYC)."]}}